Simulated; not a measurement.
{"fragment": "CH3F", "formula": "CH3F", "face": "ZrSi₂(021)", "about": "Part of a network of reactions for the thermal atomic layer deposition of ZrSi2 on itself. The slab was cut from the crystal at rev-vdW-DF2's lattice (a = 3.698, b = 14.789, c = 3.674 Å), and is 8.9 Å thick, with its lowest 56% of atoms held and Si outermost. In rev-vdW-DF2 it had the lowest surface energy, by only 2.8%, of 36 endings of 9 low-index faces that aren't polar, each in its smallest cell, at chemical potentials midway between those of the film's equilibria with its two neighbouring solids. In rev-vdW-DF2's tests of this slab with Cl, CO and an adatom, a finer k-mesh than the energies' moved an energy of adsorption by up to 0.02 eV (1.3%), a wider cell (where the site was the same) by 0.03 eV (2.3%), and more held layers by 0.10 eV (7.1%), where the percentages are of those energies' mean size. By rev-vdW-DF2's static energies this ending would take up more Si even at the film's Si-poor limit, so a lone fragment here binds to a face that would probably be partly covered.", "method": "Plane-wave PAW DFT. rev-vdW-DF2 made the structures and vibrations, from starts that learned potentials proposed, and r²SCAN+rVV10, optB88-vdW and RPBE are single points on those structures. optB88-vdW is close kin to rev-vdW-DF2, so their agreement shows little, and RPBE has no dispersion, so it binds large fragments too weakly. A star marks what is adsorbed. Each fragment is alone in its cell on a clean face, where a film that grows is crowded and rough. Energies are electronic, with no zero-point energy unless they say so. The slab is Zr18Si36, with its lowest 30 atoms held, in a cell of 0.92 nm² by 25 Å, with a dipole correction. Its k-mesh is 2×2 shifted for structures and 3×3 for energies, which are extrapolated from a Gaussian smearing of 0.2 eV. Each energy had a search for lower electronic states. rev-vdW-DF2's also tested for a magnet, and the other methods have spin only where it found one. Free molecules and solids were relaxed in rev-vdW-DF2 too, in cells and meshes of their own, and each method has one cutoff for them and the slab. Atoms count as bonded within 1.22 times the sum of their covalent radii plus 0.1 Å, and hollows of different stacking aren't told apart. Wavenumbers are with the slab held still, so by the reduced mass the stretch of a bond to one of its atoms is too low, by up to about half where that atom is much the lighter.", "search": "The learned potential PET-MAD relaxed 40 starts, which were made by docking it at random sites. It then tried 16 changes to the lowest. Another learned potential relaxed 96 more starts. DFT relaxed 5 of the proposed structures.", "known_errors": ["Against 9 binding energies of H, O and small molecules on Ru, Rh and Ir, derived from measurements, the mean absolute error was 0.33 eV (29% of the mean size) in rev-vdW-DF2, 0.49 (43%) in r²SCAN+rVV10, 0.33 (29%) in optB88-vdW and 0.29 (25%) in RPBE. In rev-vdW-DF2, all of them were too strong. RPBE's error is mostly that of NH₃ and two alkanes, which it binds too weakly or not at all. In rev-vdW-DF2, 7 differences between them of over 0.2 eV (0.61 on average) were 25% off, and 100% had the right sign. So rev-vdW-DF2 missed our pass mark (0.2 eV and 25%, with differences under 50% off and 85% right in sign). Trends between faces are barely tested. No measured case had a halogen, a precursor or a large ligand, or was on Mo or a compound.", "A random 75 early fragments were searched again, about three times as hard and from another seed. In rev-vdW-DF2 that found a state over 0.1 eV lower (3% of a mean formation energy) in 6 of them, by at most 0.8 eV. The larger ones among them had had about 50 to 65 starts on PET-MAD, where later ones have 112."], "adsorption_energy_eV": {"reaction": "CH3F(g) → CH3F*", "rev-vdW-DF2": -0.3, "r²SCAN+rVV10": -0.37, "optB88-vdW": -0.35, "RPBE": 0.13, "range": "0.50 eV, 174% of their mean size (0.07 eV without RPBE)", "signs": "differ, but only by RPBE's"}, "formation_energy_eV": {"reaction": "CH4(g) + HF(g) → CH3F* + H2(g)", "rev-vdW-DF2": 0.81, "r²SCAN+rVV10": 0.83, "optB88-vdW": 0.73, "RPBE": 1.33, "range": "0.60 eV, 65% of their mean size (0.10 eV without RPBE)", "signs": "agree"}, "desorption": {"about": "Whole, by detailed balance with an ideal gas, assuming that every collision sticks with no barrier, on 15 sites a nm². It may react sooner. The adsorbate's atoms vibrate harmonically on a rigid slab, with imaginary modes and those under 50 cm⁻¹ raised to that, which understates the entropy of what is loosely bound.", "°C": [200, 300, 400], "rev-vdW-DF2_zero_point_change_on_adsorbing_eV": 0.03, "free_energy_of_adsorption_at_10_Pa_eV": {"rev-vdW-DF2": [0.76, 0.97, 1.17], "r²SCAN+rVV10": [0.7, 0.9, 1.11], "optB88-vdW": [0.72, 0.92, 1.13]}, "log10_rate_constant_per_s": {"rev-vdW-DF2": [12.3, 12.6, 12.8], "r²SCAN+rVV10": [11.6, 12.0, 12.4], "optB88-vdW": [11.8, 12.2, 12.5], "range": [0.7, 0.6, 0.4]}, "unbound_at_this_structure_or_too_weakly_bound_for_a_rate_in": ["RPBE"]}, "in_rev-vdW-DF2": {"bonded": "F to 1 Zr", "bonds_to_the_slab_Å": {"F5–Zr(s)": [2.55]}, "own_bonds_Å": {"C1–H2": 1.09, "C1–H3": 1.1, "C1–H4": 1.1, "C1–F5": 1.43}, "bader_charge_e": -0.07, "bader_charges_e": {"C1": 0.48, "H2": 0.05, "H3": 0.04, "H4": 0.05, "F5": -0.69}, "work_function_eV": {"clean": 4.95, "with_it": 4.23}, "d_band_centre_of_the_bonded_atoms_when_clean_eV": 1.3, "largest_move_of_a_slab_atom_Å": 0.12, "wavenumbers_cm-1": "17 64 91 112 127 169 912 1130 1142 1402 1421 1429 2954 3049 3069", "poses_and_their_eV_above_it_on_the_structures_mesh": [["F to 1 Zr", 0.0], ["F to 1 Zr", 0.04], ["no bond to the slab", 0.12]], "structure_Å": "C1 0.00 0.00 2.48; H2 -0.34 -0.25 3.49; H3 0.15 1.08 2.35; H4 0.90 -0.56 2.20; F5 -1.04 -0.40 1.59; Zr(s) -1.18 -0.25 -0.95"}, "run_times": ["a search for a fragment's poses with the learned potential PET-MAD (59 atoms): 166 s on 16 vCPUs (Intel Xeon).", "relaxations with a learned potential, and not DFT (59 atoms): 29 s on one shared H100.", "rev-vdW-DF2 relaxation of a slab, 6 runs (54 to 59 atoms): 18 to 275 s each on 16 vCPUs (AMD EPYC, Intel Xeon).", "rev-vdW-DF2 single point on a slab, with a search for lower electronic states, 3 runs (54 to 59 atoms): 11 to 199 s each on 16 vCPUs (AMD EPYC, Intel Xeon).", "r²SCAN+rVV10 single point on a slab, with a search for lower electronic states, 2 runs (54 to 59 atoms): 95 to 105 s each on 16 vCPUs (AMD EPYC, Intel Xeon).", "optB88-vdW single point on a slab, with a search for lower electronic states, 2 runs (54 to 59 atoms): 21 to 50 s each on 16 vCPUs (AMD EPYC, Intel Xeon).", "RPBE single point on a slab, with a search for lower electronic states, 2 runs (54 to 59 atoms): 16 to 32 s each on 16 vCPUs (AMD EPYC, Intel Xeon).", "rev-vdW-DF2 force constants of an adsorbate by finite differences in the DFT code (59 atoms): 552 s on 16 vCPUs (Intel Xeon)."]}